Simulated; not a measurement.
{"formula": "LiLaMg2Ge2", "space_group": "P-3m1", "property": "relaxed structure and formation energy", "method": {"name": "r²SCAN", "program": "dft", "known_error": "On alloys and other crystals with few anions or none in our tests, it missed measured formation enthalpies by 0.05 eV per atom and volumes by 1.5% on average. Its competing phases and elements may have used any of our builds. Put on one zero, their energies agreed within 0.13 meV per atom in nine of ten, but about one magnetic run in fifty ended in another state."}, "notes": ["A learned potential took the relaxation's first steps, and DFT finished it. No distortion of lower symmetry was looked for, except any that an order of spins or orbitals brings, so the crystal may be unstable against one.", "The hull is built from a list of measured and predicted phases of these elements, in the same method. Most of those were relaxed by a learned potential and then loosely by DFT, which in a few left the potential's cell as it was.", "The states at the Fermi level are averaged over about 0.1 eV.", "Our list of phases has no other structure of this formula, so none was compared."], "values": {"formation_energy_eV_per_atom": -0.643, "energy_above_hull_meV_per_atom": 0, "cohesive_energy_eV_per_atom": 3.42, "band_gap_eV": 0.0, "states_at_fermi_level_per_eV_per_atom": 0.07, "unenhanced_sommerfeld_coefficient_mJ_per_K2_per_mol_of_atoms": 0.16, "density_g_per_cm3": 4.37, "volume_Å3_per_atom": 21.53, "magnetic_order": "none", "dimensions_of_bonding": 3, "is_polar": false, "nearest_neighbours_Å": {"Mg–Ge": 2.71, "Li–Mg": 2.83, "La–Ge": 3.2}, "neighbours": {"Li": "6 Mg at 2.83 Å, 6 Ge at 3.17 Å and 2 La at 3.64 Å", "La": "6 Ge at 3.20 Å, 2 Li at 3.64 Å and 6 Mg at 3.66 Å", "Mg": "4 Ge (3 at 2.71 and 1 at 2.87 Å), 3 Li at 2.83 Å, 3 Mg at 3.38 Å and 3 La at 3.66 Å", "Ge": "4 Mg (3 at 2.71 and 1 at 2.87 Å), 3 Li at 3.17 Å and 3 La at 3.20 Å"}, "lowest_mixture_of_other_formulas": [{"formula": "La4Mg7Ge6", "space_group": "C2/m", "share_of_atoms": 0.354, "formation_energy_eV_per_atom": -0.665}, {"formula": "Li2MgGe", "space_group": "P6_3mc", "share_of_atoms": 0.333, "formation_energy_eV_per_atom": -0.395, "structure_is_from": "our own calculations"}, {"formula": "La4Mg5Ge6", "space_group": "Cmc2_1", "share_of_atoms": 0.312, "formation_energy_eV_per_atom": -0.749}], "energy_above_that_mixture_meV_per_atom": -41}, "structure": {"cell": {"a": 4.528, "c": 7.278}, "sites": [["Li", "1a", 0, 0, 0], ["La", "1b", 0, 0, 0.5], ["Mg", "2d", "1/3", "2/3", 0.1475], ["Ge", "2d", "1/3", "2/3", 0.7526]], "relaxed_in": "r²SCAN", "before_relaxation": {"source": "a calculated one from the Alexandria database", "space_group": "P-3m1", "cell": {"a": 4.555, "c": 7.229}, "sites": [["Li", "1a", 0, 0, 0], ["La", "1b", 0, 0, 0.5], ["Mg", "2d", "1/3", "2/3", 0.151], ["Ge", "2d", "1/3", "2/3", 0.7491]]}}, "notes_on_the_results": {"notes": ["The formation energy is relative to bcc Li, double hcp La, hcp Mg and diamond Ge.", "The relaxed crystal is itself among the listed phases, one from Alexandria.", "No moments survive from a start with parallel spins.", "It has no gap, as the valence and conduction bands overlap, by at least 0.24 eV."]}, "run_times": {"relaxation_and_ground_state": ["The learned potential PET-MAD, first guess at the structure, which DFT may not use (6 atoms): 12 s on 4 vCPUs (Intel Xeon).", "r²SCAN single point, 4 runs (6 atoms): from 7 s (288 k-points, light settings) to 14 s (288 k-points, spin-polarised, light settings) on 4 vCPUs (Intel Xeon), summing to 42 s.", "r²SCAN relaxation (6 atoms, 384 k-points, 6 steps): 18 s on 4 vCPUs (Intel Xeon).", "r²SCAN single point with band energies, 3 runs (6 atoms, 450 k-points): from 7 s (bands at 30 k-points) to 18 s (bands at 202 k-points) on 4 vCPUs (Intel Xeon), summing to 32 s.", "r²SCAN single point with band energies (6 atoms, 450 k-points, bands at 678 k-points): 14 s on 16 vCPUs (Intel Xeon).", "Together these used 11 vCPU-minutes."]}}